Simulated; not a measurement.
{"material": "amorphous La₅₃Al₂₉Sr₁₈ oxynitride with 16% N", "nominal_atomic_percent": {"Al": 12.58, "La": 22.99, "N": 9.06, "O": 47.57, "Sr": 7.81}, "how_its_cells_were_made": "The learned potential PET-MAD-S 1.6 cooled 6 melts of about 100 atoms (starting temperature 3700 to 4400 K) at 82 to 96 K/ps, with its pressure corrected to DFT's, to 45% of their starting temperature, and then to 300 K in a few ps. VASP, in r²SCAN+rVV10 without spin, then relaxed each glass's atoms and volume at 0 K. Springs kept the hot anions from pairing. So fast a quench leaves more disorder than a real glass has, and the composition may really crystallise or unmix.", "cell": "Number 3 of 6. One cell's values scatter about the glass's.", "atoms_in_the_cell": {"Al": 12, "La": 23, "N": 9, "O": 46, "Sr": 7}, "structure": {"method": "A learned potential's quench, last relaxed in r²SCAN+rVV10 by our DFT code.", "cubic_cell_side_angstrom": 11.608, "positions_angstrom": {"Al": [[2.45, 2.76, 10.02], [1.42, 11.57, 10.61], [1.02, 4.83, 0.25], [9.45, 1.54, 1.91], [7.74, 8.9, 9.52], [7.22, 5.54, 9.91], [10.46, 10.6, 5.44], [7.31, 2.59, 4.21], [1.53, 10.35, 7.35], [0.15, 6.0, 5.31], [10.46, 8.2, 7.56], [5.44, 3.17, 9.37]], "La": [[1.68, 8.62, 10.12], [4.72, 7.49, 8.83], [0.06, 1.77, 7.45], [1.03, 0.21, 3.74], [10.29, 10.63, 9.29], [4.22, 0.21, 5.0], [9.54, 7.97, 4.19], [4.23, 11.19, 8.88], [3.57, 1.42, 1.0], [7.41, 7.92, 0.85], [9.48, 4.74, 6.65], [6.26, 5.13, 6.35], [3.9, 9.54, 1.32], [8.27, 5.21, 2.9], [10.36, 9.95, 1.33], [7.26, 0.07, 11.37], [9.27, 3.19, 10.02], [0.92, 5.24, 8.61], [10.18, 6.71, 11.04], [3.99, 5.83, 0.45], [7.07, 10.73, 3.31], [0.99, 7.01, 2.4], [3.71, 4.16, 3.35]], "N": [[7.98, 4.88, 8.41], [0.59, 4.45, 6.11], [0.32, 10.25, 11.32], [1.58, 4.79, 2.0], [1.09, 11.44, 8.78], [8.9, 8.92, 8.12], [2.93, 9.27, 8.06], [8.67, 9.62, 11.0], [9.99, 7.54, 1.63]], "O": [[8.81, 1.94, 0.32], [4.32, 3.59, 1.23], [1.88, 2.96, 8.41], [6.2, 9.8, 9.19], [3.04, 11.32, 2.63], [10.72, 3.7, 8.32], [6.5, 1.09, 4.52], [3.09, 10.94, 11.06], [7.98, 3.21, 5.71], [6.11, 6.1, 1.72], [4.1, 2.18, 10.03], [8.79, 10.13, 5.2], [5.61, 7.44, 6.71], [11.42, 7.6, 8.94], [10.97, 0.66, 5.49], [2.71, 2.27, 4.23], [4.24, 5.51, 5.12], [2.97, 6.08, 7.98], [11.08, 4.53, 11.08], [3.83, 7.94, 10.99], [6.82, 2.14, 9.83], [5.17, 9.78, 4.39], [2.28, 4.39, 10.69], [7.6, 8.41, 3.14], [2.1, 11.19, 5.9], [8.64, 2.74, 2.97], [8.71, 11.53, 1.91], [7.86, 6.16, 4.85], [9.57, 1.09, 8.62], [10.57, 6.96, 6.33], [3.42, 7.44, 2.26], [7.0, 7.31, 10.01], [11.15, 9.93, 3.88], [1.02, 6.66, 11.51], [1.6, 1.65, 11.09], [11.35, 9.71, 6.86], [5.58, 4.8, 10.19], [8.22, 5.21, 11.37], [5.77, 1.01, 1.17], [6.29, 3.89, 3.59], [5.38, 0.02, 7.0], [11.13, 1.38, 2.36], [10.58, 5.6, 3.96], [1.21, 7.19, 4.66], [6.13, 9.81, 1.18], [5.29, 3.31, 7.61]], "Sr": [[3.04, 3.8, 6.54], [6.62, 3.34, 0.84], [3.1, 7.62, 6.01], [7.26, 1.57, 7.34], [5.52, 7.37, 3.85], [0.13, 3.45, 3.6], [6.83, 9.53, 6.64]]}}, "density": {"method": "The volume that VASP's r²SCAN+rVV10 gave after the learned potential's quench.", "known_error": "It was 4% from the measured density (root mean square) in 45 oxide glasses and dense films.", "g_per_cm3": 5.3}, "thermal_conductivity": {"method": "Calculated by the harmonic theory of Allen and Feldman, in r²SCAN+rVV10 without spin, by our plane-wave PAW DFT code. That relaxed the cell's atoms again at its volume, to 0.003 eV/Å, and found its force constants by perturbation theory, at 500 eV and Γ. They were interpolated to 4×4×4 wavevectors, with the long-ranged forces of the Born charges. A mode's diffusivity sums its couplings to the others by the heat flux, and we gave that sum's delta function a Gaussian's standard deviation of 0.94 meV, which is four spacings of the lower half of the modes. The modes have Bose–Einstein statistics, and the structure is frozen at every temperature. Anharmonicity, the long free paths of sound waves, any electrons' heat and a film's interfaces are left out.", "known_error": "It usually reads low, and it failed its check on films. For about 55 bulk oxide glasses at room temperature, it gave a median 0.8 of the measured value, and 0.65 to 1.1 for eight in ten. About a quarter of those were measured as diffusivities, which we multiplied by our own heat capacities. For 19 oxide and nitride films the median was 0.8 too, but that range was 0.5 to 1.6, and it predicted the changes between one laboratory's films no better than assuming none. In–Zn and In–Ga–Zn oxides read 0.45 to 0.75, and no oxide of Hf or Zr could be checked. Other temperatures are nearly unchecked, and the cold values can be much lower still, as Si₃N₄'s was at 100 K.", "at_300_k_w_per_m_k": 0.706, "along_x_y_and_z_at_300_k_w_per_m_k": [0.716, 0.734, 0.668], "by_temperature_w_per_m_k": {"100 K": 0.397, "150 K": 0.525, "200 K": 0.611, "250 K": 0.668, "300 K": 0.706, "400 K": 0.752, "500 K": 0.777, "600 K": 0.791}}, "dielectric_response": {"method": "Perturbation theory in r²SCAN+rVV10 by our DFT code, on a shifted 2×2×2 mesh, with the ions' part from the harmonic modes at Γ. One soft mode can dominate that part in a cell.", "known_error": "These weren't themselves checked against measurements. In 356 oxide cells both constants were a median 2% above those of a method in VASP, whose static constant erred by about 25% against measured oxides. That one was 1.6 to 1.8 times too high for five of nine films with much La or Zr, and only 0.4 to 0.6 of the four highest measured constants, those of Nb₂O₅, SrTa₂O₆, LaLuO₃ and a bismuth borate.", "electronic_dielectric_constant": 4.2, "static_dielectric_constant": 22.9, "mean_born_charges_e": {"Al": 2.53, "La": 3.93, "N": -2.86, "O": -2.44, "Sr": 2.48}}, "run_times": ["r²SCAN+rVV10 relaxation, perturbation theory with a field and Allen–Feldman sums in our DFT code (97 atoms): 548 s on 16 vCPUs (AMD EPYC)."]}